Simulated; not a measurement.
{"formula": "FrCm2Cl8", "space_group": "Cmmm", "property": "band gap", "method": {"name": "HSE06, without phonons or spin–orbit coupling", "program": "dft", "known_error": "In our tests HSE06 left no gap in two magnets that are measured to have one of about 1 eV or more."}, "notes": ["The calculation keeps the crystal's symmetry, so it could miss a gap that needs orbitals or charges to order, or atoms to pair.", "The remaining notes are on the crystal's structure and ground state.", "Nearly all the compounds of Cm and Fr from which the hull is built are copies of like elements' compounds, so a missing competing phase is likelier than usual.", "Without a U, r²SCAN+rVV10 can turn an insulating oxide or halide with moments into a metal."], "caution": "The crystal's structure or ground state is in some doubt; see the notes after the results.", "values": {"band_gap_eV": 0.0}, "structure": {"cell": {"a": 8.493, "b": 13.748, "c": 5.323}, "sites": [["Fr", "2a", 0, 0, 0], ["Cm", "4j", 0, 0.305, 0.5], ["Cl", "4i", 0, 0.2638, 0], ["Cl", "4l", 0, 0.5, 0.2474], ["Cl", "8q", 0.1915, 0.1363, 0.5]], "relaxed_in": "r²SCAN+rVV10", "starting_structure": "a guess, made by putting other elements into another crystal's structure, with its cell estimated from like compounds, by learned potentials and a fit to DFT's volumes"}, "ground_state": {"method": "r²SCAN+rVV10", "program": "dft", "energy_above_hull_meV_per_atom": 18, "band_gap_eV": 0.0, "band_gap_with_spin_orbit_eV": 0.0, "magnetic_order": "antiferromagnetic"}, "notes_on_the_results": {"notes": ["The remaining notes are on the crystal's structure and ground state.", "The crystal's relaxation began in space group C2/m with 11 atoms in the primitive cell, and ended within 0.03 Å of the higher symmetry of space group Cmmm.", "The ground state's Fermi level lies about 1.4 eV below a gap of about 1.9 eV, with 1 hole between them for every 11 atoms.", "r²SCAN+rVV10 can choose the wrong magnetic order in a metal."]}, "run_times": {"this_property": ["HSE06 single point with band energies, 2 runs (11 atoms, 60 k-points, bands at 6 k-points, spin-polarised): 5.2 to 5.5 min each on 32 vCPUs (AMD EPYC).", "PBEsol+U single point, 3 runs (11 atoms, 9 k-points, spin-polarised): 21 to 29 s each on 4 vCPUs (Intel Xeon), summing to 72 s.", "PBEsol+U search for the lowest filling of the orbitals (11 atoms, 9 k-points, spin-polarised, light settings): 14 s on 4 vCPUs (Intel Xeon).", "Together these used 5.8 vCPU-hours."]}}